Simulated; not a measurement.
{"formula": "Cr2AlC", "space_group": "P6_3/mmc", "property": "phonon-limited electrical resistivity", "method": {"name": "An attempt at harmonic phonons and their coupling to each spin's electrons by linear response in PBEsol, without spin–orbit coupling", "program": "dft", "known_error": "It leaves out magnons and disorder of the spins, and in our tests it gave 0.24 to 0.79 times the measured resistivities of seven magnets that are ordered at 300 K, and Fe's current a polarisation of 21%, against 77% measured in a film (arXiv:2412.20531)."}, "notes": ["It's in PBEsol since the DFT code's linear response in r²SCAN doesn't take magnets.", "The remaining notes are on the crystal's structure and ground state.", "r²SCAN can give a metal moments that are too large, or that the real one lacks, and can choose the wrong order."], "caution": "The crystal's structure or ground state is in some doubt; see the notes after the results.", "values": {"resistivity_300K_microohm_cm": null}, "structure": {"cell": {"a": 2.852, "c": 12.795}, "sites": [["Cr", "4f", "1/3", "2/3", 0.5857], ["Al", "2c", "1/3", "2/3", 0.25], ["C", "2a", 0, 0, 0]], "relaxed_in": "r²SCAN", "starting_structure": "a calculated one from the Materials Project"}, "measured": ["The measured resistivity is 74 μΩ cm, at room temperature (quoted on the web site research.coe.drexel.edu).", "A measured resistivity includes scattering by defects, and in a magnet by spins."], "ground_state": {"method": "r²SCAN", "program": "dft", "energy_above_hull_meV_per_atom": 0, "magnetic_order": "antiferromagnetic"}, "notes_on_the_results": {"notes": ["No value is given. PBEsol loses its moments, so the response would be of another state than the ground state's. Either state may be the real one.", "The remaining notes are on the crystal's structure and ground state.", "In its magnetic order, a distortion strains the crystal by up to 0.2% and shifts atoms by up to 0.04 Å, which is averaged out in the structure that is given."]}, "run_times": {"this_property": ["PBEsol single point (16 atoms, 48 k-points, spin-polarised): 8 s on 4 vCPUs (AMD EPYC).", "PBEsol single point (16 atoms, 528 k-points, spin-polarised): 20 s on 16 vCPUs (AMD EPYC).", "PBEsol relaxation (16 atoms, 216 k-points, spin-polarised, 7 steps): 20 s on 16 vCPUs (AMD EPYC).", "Together these used 11 vCPU-minutes."]}}